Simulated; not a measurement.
{"formula": "Cs3RbZn2Sn2", "space_group": "Pm", "property": "orbital make-up of the electronic states", "method": {"name": "r²SCAN, with Löwdin's projections of the states", "program": "our DFT code", "known_error": "In our tests on 61 crystals, our DFT code and VASP agreed within 0.05 eV on a centre and 1 point on a share nine times in ten, but another choice of orbitals often changes a share by 10 to 60% of itself, and typically moves a centre by 0.1 eV, or by 0.3 for an early metal's d and 0.7 for a metal's p."}, "notes": ["Our DFT code projects the states on free atoms' orbitals, made orthogonal by Löwdin's method, and our own script averages over energy, so counts and shares are approximate.", "A shell's centre is the mean energy of the middle 80% of its filled states, over all its element's atoms, and its marks are the means around their 10% and 90% points. Its count includes its share of the bonds, so a formally empty shell has one too.", "In our tests against measurement (in arXiv:1505.05245 and arXiv:2007.11150), r²SCAN put the d states of Zn and Cd 1.6 to 3.2 eV too high.", "Energies are from the valence-band top, and states are counted down to −17 eV. A shell may have gaps between its marks, so its centre is a mean and needn't be a level. Weight in a distant band can pull a mark far out, and the centre too.", "The shares of the highest filled and the lowest empty state are means over any states that are degenerate with them. Those within 0.3 eV can differ, since a flatter band nearby can outweigh that state.", "The empty d shell of Cs isn't projected on, so the other atoms' shares take in part of that weight.", "These states are calculated without spin–orbit coupling, which would split Cs 5p, Rb 4p and Sn 5p."], "caution": "Some of these results are doubtful; see the notes after them.", "values": {"filled_shells": {"Cs 5p": {"electrons_per_atom": 6.0, "centre_eV": -10.23, "lower_mark_eV": -10.6, "upper_mark_eV": -9.9}, "Rb 4p": {"electrons_per_atom": 6.0, "centre_eV": -12.81, "lower_mark_eV": -12.8, "upper_mark_eV": -12.8}, "Zn 3d": {"electrons_per_atom": 10.0, "centre_eV": -7.12, "lower_mark_eV": -7.4, "upper_mark_eV": -6.9}, "Sn 5s": {"electrons_per_atom": 1.7, "centre_eV": -6.46, "lower_mark_eV": -8.0, "upper_mark_eV": -2.9}, "Sn 5p": {"electrons_per_atom": 4.0, "centre_eV": -1.09, "lower_mark_eV": -3.4, "upper_mark_eV": -0.2}}, "shares_within_0.3_eV_of_the_valence_band_top_percent": {"Sn 5p": 78, "Zn 3d": 1, "the rest": 21}, "shares_within_0.3_eV_of_the_conduction_band_bottom_percent": {"Sn 5p": 14, "Sn 5s": 1, "the rest": 85}, "shares_of_the_highest_filled_state_percent": {"Sn 5p": 81, "Zn 3d": 1, "the rest": 18}, "shares_of_the_lowest_empty_state_percent": {"Sn 5p": 17, "Sn 5s": 1, "the rest": 81}}, "structure": {"cell": {"a": 6.953, "b": 6.975, "c": 7.579, "beta": 110.71}, "sites": [["Cs", "1a", 0, 0, 0], ["Cs", "1a", 0.3461, 0, 0.6827], ["Cs", "1b", 0.0625, 0.5, 0.3336], ["Rb", "1b", 0.7264, 0.5, 0.6553], ["Zn", "2c", 0.5301, 0.2493, 0.172], ["Sn", "1a", 0.7456, 0, 0.4109], ["Sn", "1b", 0.3289, 0.5, 0.925]], "relaxed_in": "r²SCAN", "starting_structure": "a calculated one from the Open Quantum Materials Database"}, "ground_state": {"method": "r²SCAN", "program": "our DFT code", "energy_above_hull_meV_per_atom": 1, "magnetic_order": "none"}, "notes_on_the_results": {"notes": ["The highest energy at which Cs 5p holds most of the states is −9.79 eV, and the next band begins 1.55 eV above that. The highest energy at which Rb 4p holds most of the states is −12.74 eV, and the next band begins 2.10 eV above that.", "The rest of the states lies in shells that aren't named, such as most elements' outer s, or in no orbital, as between the atoms. At the conduction-band bottom it is so large that the named shells are a poor description. Most metals' empty p shells aren't projected on, so their neighbours' counts and shares take in part of that weight.", "The remaining notes are on the crystal's structure and ground state.", "The crystal's relaxation moved far from the starting structure.", "At its size, the gap in r²SCAN is typically 20 to 40% too narrow, by our tests, and can be under half the real one."]}, "run_times": {"this_property": ["Our DFT code, r²SCAN single point with density of states (8 atoms, 100 k-points, 576-point k-mesh for the density of states): 99 s on 16 vCPUs (Intel Xeon)."]}}